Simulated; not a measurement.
{"formula": "Rb2LiMoF6", "space_group": "Fm-3m", "property": "magnetic ground state among collinear orders", "method": {"name": "r²SCAN+U (U = 2.7 eV on Mo)", "program": "dft", "known_error": "On oxides and halides with a U in our tests, it told rightly whether a magnet has a net moment or is an antiferromagnet in 158 of 184, missed measured ordered moments by 0.3 μB on average, and gave an order to 10 of 11 that really have none. Its competing phases and elements may have used any of our builds. Put on one zero, their energies agreed within 0.13 meV per atom in nine of ten, but about one magnetic run in fifty ended in another state."}, "notes": ["The moments are spins alone, and a site's is that within a sphere whose radius is about 0.4 of its atom's shortest bond. That holds only a third to three quarters of a 4d or 5d ion's spin.", "The gap in r²SCAN+U may be too narrow, but a U on Mo or W can also open a gap in a crystal that is really a metal."], "caution": "Some of these results are doubtful; see the notes after them.", "values": {"magnetic_order": "antiferromagnetic", "kind_of_order_is_decided_in_this_method": false, "net_moment_μB_per_formula_unit": 0.0, "site_moments_μB": {"Mo": [1.75, -1.75], "F": [0.03, -0.03]}, "list_of_orders": [{"order": "the ground state's order (spins opposed in 2/3 of the Mo–Mo pairs at 5.90 Å)", "energy_meV_per_magnetic_atom": -0.4}, {"order": "spins opposed in half of the Mo–Mo pairs at 5.90 Å", "energy_meV_per_magnetic_atom": -0.3}, {"order": "parallel spins", "energy_meV_per_magnetic_atom": 0}, {"order": "no moments", "energy_meV_per_magnetic_atom": 3818}]}, "structure": {"cell": {"a": 8.342}, "sites": [["Rb", "8c", 0.25, 0.25, 0.25], ["Li", "4a", 0, 0, 0], ["Mo", "4b", 0.5, 0.5, 0.5], ["F", "24e", 0.2518, 0, 0]], "relaxed_in": "r²SCAN+U (U = 2.7 eV on Mo)", "starting_structure": "a calculated one from the Materials Project"}, "ground_state": {"method": "r²SCAN+U", "program": "dft", "energy_above_hull_meV_per_atom": 0}, "notes_on_the_results": {"notes": ["By their coarse meshes of k-points, the list's energies can be several meV off.", "The lowest orders that were compared lie within 1 meV per magnetic atom of each other, so in this method the crystal would order only below about 10 K, if at all, unless other pairs of spins couple more strongly.", "The magnetic order is undecided, since the lowest states are too close to rank with confidence. One of them has a net moment of 3.0 μB per formula unit, and the values are for another. Spins are opposed in 2/3 of the Mo–Mo pairs at 5.90 Å and in none at 8.34 Å. The spins form alternating (100) layers, 4.2 Å apart.", "This is the lowest state found from four collinear starts. The list's distances and energies, per Mo, are from rougher runs with fewer k-points, on the structure relaxed from parallel spins. With the full k-points, and relaxed only where that promised a gain, this state lies 0.4 meV per Mo below parallel spins. Relaxing this order promised next to no gain, so its structure is the one to which the parallel start relaxed. In the rougher runs, an opposed order at −0.3 meV per Mo has a gap in r²SCAN+U that is 0.10 eV wider than parallel spins'. In the list, the state at +3818 is a metal."]}}